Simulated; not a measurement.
{"formula": "CoP4O12", "space_group": "P-1", "property": "refractive index and optical absorption", "method": {"name": "r²SCAN+U by independent particles, moved to HSE06's gap, without excitons, local fields, phonons or spin–orbit coupling", "program": "dft", "known_error": "We have no test on magnets, and in our tests on 54 other crystals with direct gaps over 1.2 eV, it missed the refractive index measured below the gap by 3% on average."}, "notes": ["In a magnet one shift for all transitions is crude, and those within an ion's own shell, which colour many such crystals, are missing.", "The onsets share the error of HSE06's gap. In our tests on 44 magnetic insulators of 3d metals, HSE06 missed the measured gap, mostly an edge of absorption, by 0.7 eV on average, and was usually too wide.", "Coordinates of k are in the reciprocal axes of the conventional cell.", "The remaining notes are on the crystal's structure and ground state.", "In our tests on oxides, the gap in r²SCAN with a U missed measured ones by 0.5 eV on average, and was about as often too wide as too narrow.", "r²SCAN+U can choose the wrong magnetic order, or give one to a crystal that really has none.", "With a U, an order of the d orbitals can distort a crystal far more than it really does."], "caution": "The crystal's structure or ground state is in some doubt; see the notes after the results.", "structure": {"cell": {"a": 4.948, "b": 9.394, "c": 10.382, "alpha": 72.81, "beta": 86.44, "gamma": 83.53}, "sites": [["Co", "1a", 0, 0, 0], ["Co", "1g", 0, 0.5, 0.5], ["P", "2i", 0.1523, 0.262, 0.103], ["P", "2i", 0.2658, 0.6217, 0.7189], ["P", "2i", 0.4662, 0.7246, 0.4505], ["P", "2i", 0.4782, 0.9747, 0.1993], ["O", "2i", 0.0625, 0.2011, 0.9961], ["O", "2i", 0.0917, 0.5223, 0.6799], ["O", "2i", 0.1048, 0.7229, 0.8004], ["O", "2i", 0.2215, 0.024, 0.8258], ["O", "2i", 0.2316, 0.3149, 0.537], ["O", "2i", 0.288, 0.4031, 0.0503], ["O", "2i", 0.3098, 0.6186, 0.4107], ["O", "2i", 0.3257, 0.9166, 0.1094], ["O", "2i", 0.3407, 0.7545, 0.5863], ["O", "2i", 0.3474, 0.137, 0.2036], ["O", "2i", 0.4176, 0.8898, 0.354], ["O", "2i", 0.4772, 0.46, 0.213]], "relaxed_in": "r²SCAN+U (U = 2.3 eV on Co)", "starting_structure": "a calculated one from the Alexandria database"}, "values": {"refractive_index_at_long_wavelengths": 1.83, "electronic_permittivity": 3.35, "refractive_index_at_589_nm": 2.25, "refractive_index_at_589_nm_by_polarisation": {"at 47° from c": 1.71, "at 45° from b": 1.8, "at 45° from c": 3.01}, "birefringence_at_long_wavelengths": 0.49, "birefringence_at_589_nm": 1.302, "abbe_number": null, "onset_of_direct_absorption_at_1_per_μm_eV": 2.3, "onset_above_band_gap_eV": 0.01, "onset_of_direct_absorption_at_10_per_μm_eV": 2.32, "direct_absorption_at_589_nm_per_μm": 0, "efficiency_of_an_ideal_solar_cell_0.5_μm_thick_by_direct_absorption_percent": 16.4}, "ground_state": {"method": "r²SCAN+U", "program": "dft", "energy_above_hull_meV_per_atom": 84, "magnetic_order": "ferrimagnetic", "kind_of_order_is_decided_in_this_method": false}, "notes_on_the_results": {"notes": ["Every transition is moved up by 1.00 eV, which makes the least direct gap 2.30 eV, as in HSE06. That is also its band gap, to within 0.02 eV.", "The transition across r²SCAN+U's least direct gap, at a point near k = (0.33, 0.14, 0.52), is weak: its Kane energy 2|p|²/m is 0.30 eV, as a mean over polarisations. No transition at that point up to 3.0 eV higher has a mean Kane energy of 1 eV. But absorption is strong just above that gap, so the transition across the least direct gap doesn't describe the edge.", "Some polarisation reaches 1 per μm at 2.30 eV, and at 2.40 eV all of them do, a spread of 0.10 eV. The first polarisation lies at 45° from c and the last at 48° from b, 89° apart.", "Up to 9 eV, the mean ε₂, smoothed by 0.1 eV, has peaks of 5.0 at 2.4 eV and 1.3 at 4.0 eV.", "The mean index doesn't rise from 656 nm to 486, where it is 2.07 and 1.50, so it has no Abbe number.", "Sunlight (AM1.5G) offers 9.1 mA/cm² above the band gap of 2.29 eV, of which a film 500 nm thick on a mirror, with no reflection at its front, absorbs 9.0. With only the radiative loss of a perfect absorber with that gap, a film's efficiency would be 16.4%.", "The remaining notes are on the crystal's structure and ground state.", "The crystal's relaxation moved far from the starting structure.", "The crystal's relaxation began in space group C2/m with 34 atoms in the primitive cell, and didn't keep that symmetry.", "The magnetic order is undecided, since the order that was lowest in rougher runs has no final run on this structure.", "The pattern of the opposed spins is in doubt, since the order that was lowest in rougher runs seems to lack a change of structure by which the ground state gained."]}, "run_times": {"this_property": ["HSE06 single point with band energies (34 atoms, 20 k-points, bands at 9 k-points, spin-polarised): 2.3 min on 16 vCPUs (AMD EPYC).", "r²SCAN+U single point with independent-particle optics (34 atoms, 96 k-points, 219 bands, k·p interpolation between the k-points, spin-polarised): 3.2 min on 16 vCPUs (AMD EPYC).", "r²SCAN+U single point with independent-particle optics (34 atoms, 96 k-points, 1 k-point for the optics, 54 empty bands, spin-polarised): 3.8 min on 16 vCPUs (AMD EPYC).", "Together these used 2.5 vCPU-hours."]}}